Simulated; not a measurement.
{"formula": "MgSO4", "space_group": "F-43m", "property": "refractive index and optical absorption", "method": {"name": "r²SCAN by independent particles, moved to HSE06's gap, without excitons, local fields, phonons or spin–orbit coupling", "program": "dft", "known_error": "In our tests on 54 crystals with direct gaps over 1.2 eV, it missed the refractive index measured below the gap by 3% on average, while Abbe numbers were about a quarter too high, and absorption near the edge was often only half the measured."}, "notes": ["The onsets share the error of HSE06's gap. In our tests on 19 crystals other than halides to which it gave over 6 eV, HSE06 missed the measured gap, mostly an edge of absorption, by 0.65 eV on average, and was usually too narrow.", "The remaining notes are on the crystal's structure and ground state.", "The gap in r²SCAN is typically 20 to 30% too narrow, by our tests."], "structure": {"cell": {"a": 7.804}, "sites": [["Mg", "4a", 0, 0, 0], ["S", "4c", 0.25, 0.25, 0.25], ["O", "16e", 0.1416, 0.1416, 0.1416]], "relaxed_in": "r²SCAN", "starting_structure": "a calculated one from the Open Quantum Materials Database"}, "values": {"refractive_index_at_long_wavelengths": 1.37, "electronic_permittivity": 1.86, "refractive_index_at_589_nm": 1.37, "abbe_number": 81, "onset_of_direct_absorption_at_1_per_μm_eV": 8.67, "onset_above_band_gap_eV": 1.62, "onset_of_direct_absorption_at_10_per_μm_eV": 9.7, "direct_absorption_at_589_nm_per_μm": 0, "efficiency_of_an_ideal_solar_cell_0.5_μm_thick_by_direct_absorption_percent": 0.0}, "measured": ["Measured on MgSO4 (orthorhombic): refractive index 1.56 (at 589 nm, 298 K).", "Measured on MgSO4 (phase not stated): refractive index 1.568 (at 589 nm).", "Measured on MgSO4 (orthorhombic, Cmcm): refractive index 1.56 (at 589 nm, single value)."], "ground_state": {"method": "r²SCAN", "program": "dft", "energy_above_hull_meV_per_atom": 79, "magnetic_order": "none"}, "notes_on_the_results": {"notes": ["Every transition is moved up by 1.00 eV, which makes the least direct gap 7.06 eV, as in HSE06. That is also its band gap.", "The transition across r²SCAN's least direct gap, at Γ, is forbidden or nearly so: its Kane energy 2|p|²/m is under 0.01 eV. The first transition at that point whose mean Kane energy is 1 eV or more lies 2.31 eV higher.", "Direct absorption that is under 1 per μm, but can still matter in a thick piece, begins at the least direct gap of 7.06 eV.", "Up to 14 eV, the mean ε₂, smoothed by 0.1 eV, has 5 peaks, of which the lowest in energy and the most prominent are 1.8 at 10.4 eV, 2.1 at 11.1 eV, 1.9 at 12.2 eV and 1.7 at 13.7 eV.", "The remaining notes are on the crystal's structure and ground state.", "The crystal lies 79 meV per atom above another structure of this formula, a measured one (COD 2300128) in space group Cmcm."]}, "run_times": {"this_property": ["HSE06 single point (6 atoms, 4×4×4 k-mesh): 6 s on 16 vCPUs (AMD EPYC).", "r²SCAN single point with independent-particle optics (6 atoms, 5×5×5 k-mesh, 46 bands, k·p interpolation between the k-points): 12 s on 4 vCPUs (AMD EPYC).", "r²SCAN single point with independent-particle optics (6 atoms, 5×5×5 k-mesh, 1 k-point for the optics, 16 empty bands): 4 s on 4 vCPUs (AMD EPYC).", "Together these used 2.7 vCPU-minutes."]}}